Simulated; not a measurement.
{"material": "amorphous Zn₅₃In₄₇ oxide", "nominal_atomic_percent": {"In": 21.03, "O": 55.26, "Zn": 23.71}, "how_its_cells_were_made": "The learned potential PET-MAD-S 1.6 cooled 6 melts of about 98 atoms (starting temperature 2700 to 3400 K) at 60 to 75 K/ps, with its pressure corrected to DFT's, to 45% of their starting temperature, and then to 300 K in a few ps. VASP, in r²SCAN+rVV10 without spin, then relaxed each glass's atoms and volume at 0 K. Springs kept the hot anions from pairing. So fast a quench leaves more disorder than a real glass has, and the composition may really crystallise or unmix.", "cells": 6, "density": {"method": "The volume that VASP's r²SCAN+rVV10 gave after the learned potential's quench.", "known_error": "It was 4% from the measured density (root mean square) in 45 oxide glasses and dense films.", "g_per_cm3": 6.32}, "thermal_conductivity": {"method": "Calculated by the harmonic theory of Allen and Feldman, in r²SCAN+rVV10 without spin, by our plane-wave PAW DFT code. That relaxed each cell's atoms again at its volume, to 0.003 eV/Å, and found its force constants by perturbation theory, at 500 eV and Γ. They were interpolated to 4×4×4 wavevectors, with the long-ranged forces of the Born charges. A mode's diffusivity sums its couplings to the others by the heat flux, and we gave that sum's delta function a Gaussian's standard deviation of 0.92 to 1 meV, which is four spacings of the lower half of the modes. The modes have Bose–Einstein statistics, and the structure is frozen at every temperature. Anharmonicity, the long free paths of sound waves, any electrons' heat and a film's interfaces are left out.", "known_error": "It usually reads low, and it failed its check on films. For about 55 bulk oxide glasses at room temperature, it gave a median 0.8 of the measured value, and 0.65 to 1.1 for eight in ten. About a quarter of those were measured as diffusivities, which we multiplied by our own heat capacities. For 19 oxide and nitride films the median was 0.8 too, but that range was 0.5 to 1.6, and it predicted the changes between one laboratory's films no better than assuming none. In–Zn and In–Ga–Zn oxides read 0.45 to 0.75, and no oxide of Hf or Zr could be checked. Other temperatures are nearly unchecked, and the cold values can be much lower still, as Si₃N₄'s was at 100 K.", "numerical_tests": "In tests on three to fourteen oxide cells each, other k-points, a higher cutoff or HSE06 moved the value at 300 K by under 2%. Twice the atoms moved Al₂O₃'s by 2%, and SiO₂'s by −1 ± 8%. VASP's force constants, with our own sum, agreed within 3% in two cells.", "cautions": ["Some of these results are doubtful; see the notes after them."], "at_300_k_w_per_m_k": 0.783, "its_standard_error_over_the_cells": 0.02, "by_cell_at_300_k_w_per_m_k": {"1": 0.752, "2": 0.83, "3": 0.738, "4": 0.825, "5": 0.785, "6": 0.768}, "thermal_diffusivity_at_300_k_mm2_per_s": 0.299, "by_temperature_w_per_m_k": {"100 K": 0.463, "150 K": 0.595, "200 K": 0.684, "250 K": 0.743, "300 K": 0.783, "400 K": 0.83, "500 K": 0.855, "600 K": 0.87}, "notes_on_the_results": {"cautions": ["In cell 4, the Bragg reflections are near or over our limit for a glass, so there may be some crystalline order."]}}, "minimum_thermal_conductivity": {"method": "Cahill and Pohl's formula, for comparison, with the speeds of sound from Voigt's averages of VASP's r²SCAN+rVV10 elastic constants. For those a learned potential proposed how the ions follow a strain.", "known_error": "For about 75 oxides and nitrides, the value at 300 K was a median 1.0 times the measured one, and 0.7 to 1.6 for eight in ten. Such cells' Young's moduli average about a fifth under the measured ones, so the speeds are probably a tenth low.", "longitudinal_and_transverse_speeds_km_per_s": [5.13, 2.46], "at_300_k_w_per_m_k": 0.91, "at_high_temperature_w_per_m_k": 1.0}, "thermodynamics": {"method": "Our harmonic sums over the same r²SCAN+rVV10 modes of our DFT code, at constant volume.", "known_error": "They weren't checked against measurements. They leave out anharmonicity, expansion, the glass transition and the configurational entropy.", "heat_capacity_j_per_g_k": {"100 K": 0.195, "150 K": 0.277, "200 K": 0.339, "250 K": 0.383, "300 K": 0.414, "400 K": 0.452, "500 K": 0.472, "600 K": 0.484}, "vibrational_entropy_at_300_k_j_per_k_and_mole_of_atoms": 23.1, "zero_point_energy_mev_per_atom": 58.3}, "vibrations": {"method": "Our sums over the same harmonic r²SCAN+rVV10 modes and Allen–Feldman diffusivities of our DFT code, with the cells pooled. A participation ratio is 1 where all atoms share a mode's energy equally.", "known_error": "They weren't checked against measurements. In four cells of various glasses, VASP's wavenumbers agreed within about 5 cm⁻¹ (root mean square). So small a cell describes the lowest band poorly, and overstates a localised mode's participation ratio.", "columns": ["per cent of the modes", "their mean diffusivity in mm²/s", "per cent of the conductivity at 300 K", "their mean participation ratio at Γ", "per cent of the infrared intensity at Γ, by the Born charges of every cell"], "by_wavenumber_per_cm": {"0 to 50": [1.9, 0.832, 6.4, 0.19, 0.2], "50 to 100": [10.9, 0.427, 19.1, 0.31, 1.2], "100 to 150": [13.9, 0.388, 21.8, 0.34, 1.9], "150 to 200": [9.8, 0.38, 14.7, 0.36, 3.8], "200 to 250": [8.7, 0.262, 8.6, 0.36, 4.6], "250 to 300": [6.5, 0.148, 3.5, 0.29, 9.0], "300 to 350": [6.3, 0.173, 3.7, 0.24, 14.0], "350 to 400": [6.6, 0.23, 4.9, 0.24, 20.2], "400 to 450": [6.9, 0.244, 5.0, 0.25, 17.0], "450 to 500": [7.1, 0.232, 4.5, 0.26, 13.0], "500 to 550": [7.0, 0.219, 3.8, 0.25, 6.4], "550 to 600": [6.7, 0.179, 2.8, 0.21, 4.4], "600 to 650": [4.9, 0.111, 1.1, 0.14, 2.5], "650 to 700": [2.4, 0.031, 0.1, 0.05, 1.5], "700 to 750": [0.2, 0.008, 0.0, 0.02, 0.2]}}, "dielectric_response": {"method": "Perturbation theory in r²SCAN+rVV10 by our DFT code, on a shifted 2×2×2 mesh, with the ions' part from the harmonic modes at Γ. One soft mode can dominate that part in a cell, so these are medians over every cell.", "known_error": "These weren't themselves checked against measurements. In 356 oxide cells both constants were a median 2% above those of a method in VASP, whose static constant erred by about 25% against measured oxides. That one was 1.6 to 1.8 times too high for five of nine films with much La or Zr, and only 0.4 to 0.6 of the four highest measured constants, those of Nb₂O₅, SrTa₂O₆, LaLuO₃ and a bismuth borate.", "electronic_dielectric_constant": 4.54, "static_dielectric_constant": 14.4, "mean_born_charges_e": {"In": 3.2, "O": -2.12, "Zn": 2.12}}, "run_times": ["r²SCAN+rVV10 relaxation, perturbation theory with a field and Allen–Feldman sums in our DFT code, 6 runs (96 to 103 atoms): 435 to 870 s each on 16 vCPUs (AMD EPYC)."]}